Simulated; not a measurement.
{"formula": "C5H4Br2CuN", "space_group": "P2_1/c", "property": "refractive index and optical absorption", "method": {"name": "r²SCAN+rVV10 by independent particles, moved to HSE06's gap, without excitons, local fields, phonons or spin–orbit coupling", "program": "dft", "known_error": "In our tests on 54 crystals with direct gaps over 1.2 eV, it missed the refractive index measured below the gap by 3% on average, while Abbe numbers were about a quarter too high, and absorption near the edge was often only half the measured."}, "notes": ["Local fields would lower the index and the absorption most for light polarised perpendicular to its chains.", "The onsets share the error of HSE06's gap. In our tests on 80 compounds of Cu or Ag, HSE06 missed the measured gap by 0.35 eV on average, and was usually too narrow.", "The remaining notes are on the crystal's structure and ground state.", "r²SCAN binds monovalent Cu in halides too weakly against divalent Cu and the metal, by 0.3 to 0.5 eV for each Cu atom in our tests against measurement. So it makes the real CuCl, CuBr and CuI unstable, and halides with less Cu too stable.", "r²SCAN+rVV10 puts Cu's and Ag's filled d levels too high, so such a compound's gap is typically 0.6 to 1.1 eV too narrow, and can close."], "structure": {"cell": {"a": 8.715, "b": 3.814, "c": 21.041, "beta": 102.14}, "sites": [["N", "4e", 0.1955, 0.0575, 0.1611], ["H", "4e", 0.0444, 0.6601, 0.5816], ["H", "4e", 0.3626, 0.2669, 0.2353], ["H", "4e", 0.4156, 0.685, 0.3219], ["H", "4e", 0.47, 0.0922, 0.9316], ["Cu", "4e", 0.0253, 0.1307, 0.2095], ["C", "4e", 0.1651, 0.5871, 0.6016], ["C", "4e", 0.2827, 0.6418, 0.5674], ["C", "4e", 0.344, 0.1512, 0.1872], ["C", "4e", 0.4365, 0.5493, 0.5942], ["C", "4e", 0.4664, 0.1025, 0.1556], ["Br", "4e", 0.1563, 0.1186, 0.3263], ["Br", "4e", 0.2296, 0.6656, 0.9826]], "relaxed_in": "r²SCAN+rVV10", "starting_structure": "a measured one from the Crystallography Open Database"}, "values": {"refractive_index_at_long_wavelengths": 1.91, "electronic_permittivity": 3.66, "refractive_index_at_589_nm": 1.98, "refractive_index_at_589_nm_by_polarisation": {"along b": 1.8, "nearly perpendicular to the bc plane": 2.02, "at 4° from c": 2.12}, "birefringence_at_long_wavelengths": 0.267, "birefringence_at_589_nm": 0.311, "abbe_number": 15, "onset_of_direct_absorption_at_1_per_μm_eV": 3.16, "onset_above_band_gap_eV": 0.29, "onset_of_direct_absorption_at_10_per_μm_eV": 3.53, "direct_absorption_at_589_nm_per_μm": 0, "efficiency_of_an_ideal_solar_cell_0.5_μm_thick_by_direct_absorption_percent": 2.7}, "ground_state": {"method": "r²SCAN+rVV10", "program": "dft", "energy_above_hull_meV_per_atom": 288, "magnetic_order": "none"}, "notes_on_the_results": {"notes": ["Every transition is moved up by 1.20 eV, which makes the least direct gap 3.13 eV, as in HSE06. The band gap in HSE06 is 2.87 eV, and without phonons nothing is absorbed between the two.", "The transition across r²SCAN+rVV10's least direct gap, at Γ, is weak: its Kane energy 2|p|²/m is 0.03 eV, as a mean over polarisations. Several states lie at each end, and the Kane energy is summed over those at one end. The first transition at that point whose mean Kane energy is 1 eV or more lies 2.45 eV higher.", "The polarisations' onsets lie close together: their spread, from where one reaches 1 per μm to where all do, is 0.03 eV.", "Up to 10 eV, the mean ε₂, smoothed by 0.1 eV, has 5 peaks, of which the lowest in energy and the most prominent are 2.3 at 3.9 eV, 3.4 at 5.5 eV, 5.8 at 6.1 eV and 3.5 at 6.9 eV.", "Sunlight (AM1.5G) offers 2.6 mA/cm² above the band gap of 2.87 eV, of which a film 500 nm thick on a mirror, with no reflection at its front, absorbs 1.2 by direct transitions. With only the radiative loss of a perfect absorber with that gap, a film's efficiency would be 2.7%."]}, "run_times": {"this_property": ["HSE06 single point with band energies (52 atoms, 18 k-points, bands at 7 k-points): 33 s on 32 vCPUs (AMD EPYC).", "r²SCAN+rVV10 single point with independent-particle optics (52 atoms, 30 k-points, 273 bands, k·p interpolation between the k-points): 55 s on 16 vCPUs (AMD EPYC).", "r²SCAN+rVV10 single point with independent-particle optics (52 atoms, 30 k-points, 1 k-point for the optics, 72 empty bands): 32 s on 16 vCPUs (AMD EPYC).", "Together these used 41 vCPU-minutes."]}}